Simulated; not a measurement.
{"formula": "La3RhPt2In3", "space_group": "P-62m", "property": "plasma frequency and Fermi velocity", "method": {"name": "r²SCAN", "program": "The DFT code and BoltzTraP2 26.3.1", "known_error": "In our tests on 28 metals, its plasma frequencies missed the measured ones by 13% in the median and were mostly too high, most of all in the magnets Fe and FeSn, at 1.7 and 2.6 times the measured."}, "notes": ["BoltzTraP2 interpolated the bands from 228 irreducible k-points. The sums over the Fermi surface are at 300 K, without spin–orbit coupling. The plasma frequency is Drude's, unscreened. All electrons are taken to have one mean free path λ, which isn't calculated. Correlations that make electrons heavier are left out."], "values": {"plasma_frequency_eV": 3.47, "rms_fermi_velocity_1e5_m_per_s": 3.93, "resistivity_times_mean_free_path_1e-16_ohm_m2": 17.6, "lowest_plasma_frequency_eV": 3.27, "highest_plasma_frequency_eV": 3.83, "resistivity_times_mean_free_path_along_best_axis_1e-16_ohm_m2": 14.7, "resistivity_times_mean_free_path_along_worst_axis_1e-16_ohm_m2": 19.5}, "structure": {"cell": {"a": 7.765, "c": 4.106}, "sites": [["La", "3f", 0.4135, 0, 0], ["Rh", "1a", 0, 0, 0], ["Pt", "2d", "1/3", "2/3", 0.5], ["In", "3g", 0.7585, 0, 0.5]], "relaxed_in": "r²SCAN", "starting_structure": "a calculated one from the Open Quantum Materials Database"}, "ground_state": {"method": "r²SCAN", "program": "dft", "energy_above_hull_meV_per_atom": 0, "magnetic_order": "none"}, "notes_on_the_results": {"notes": ["The plasma frequency is 3.27 eV in the ab plane and 3.83 along c, with a root mean square of 3.47. On their own k-mesh, these sums have 0.71 states per eV and atom at the Fermi level.", "The resistivity times λ is 19.5 × 10⁻¹⁶ Ω m² in the ab plane and 14.7 along c, with a harmonic mean of 17.6."]}, "run_times": {"this_property": ["r²SCAN single point with band energies (9 atoms, 250 k-points, bands at 42 k-points): 28 s on 4 vCPUs (AMD EPYC).", "r²SCAN single point with band energies, 4 runs (9 atoms, 250 k-points): from 21 s (bands at 108 k-points) to 32 s (bands at 320 k-points) on 16 vCPUs (AMD EPYC), summing to 1.8 min.", "BoltzTraP2, band interpolation and Boltzmann transport, 3 runs (9 atoms, 6 bands): from 5 s (42 irreducible k-points) to 6 s (228 irreducible k-points) on 4 vCPUs (AMD EPYC), summing to 16 s.", "Together these used 32 vCPU-minutes."]}}